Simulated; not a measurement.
{"formula": "V3WFe2", "space_group": "Cmmm", "property": "plasma frequency and Fermi velocity", "method": {"name": "r²SCAN", "program": "The DFT code and BoltzTraP2 26.3.1", "known_error": "In our tests on 28 metals, its plasma frequencies missed the measured ones by 13% in the median and were mostly too high, most of all in the magnets Fe and FeSn, at 1.7 and 2.6 times the measured."}, "notes": ["BoltzTraP2 interpolated the bands from 4048 irreducible k-points. The sums over the Fermi surface are at 300 K, without spin–orbit coupling. The plasma frequency is Drude's, unscreened. All electrons are taken to have one mean free path λ, which isn't calculated. Correlations that make electrons heavier are left out.", "These are the figures of the magnetic order that is given, and can change much with that order.", "The remaining notes are on the crystal's structure and ground state.", "r²SCAN puts the magnetic metals Cr, Fe and Co too low in energy beside many of their compounds, so one that has been made can seem unstable, most of all where that element is among its competing phases.", "r²SCAN can give a metal moments that are too large, or that the real one lacks, and can choose the wrong order."], "values": {"plasma_frequency_eV": 4.14, "rms_fermi_velocity_1e5_m_per_s": 3.45, "resistivity_times_mean_free_path_1e-16_ohm_m2": 11.4, "lowest_plasma_frequency_eV": 4.05, "highest_plasma_frequency_eV": 4.27, "resistivity_times_mean_free_path_along_best_axis_1e-16_ohm_m2": 10.5, "resistivity_times_mean_free_path_along_worst_axis_1e-16_ohm_m2": 12.4, "spin_polarisation_of_current_percent": -30}, "structure": {"cell": {"a": 4.234, "b": 12.687, "c": 5.931}, "sites": [["V", "4k", 0, 0, 0.2564], ["V", "8n", 0, 0.3346, 0.2554], ["W", "4i", 0, 0.1642, 0], ["Fe", "2b", 0.5, 0, 0], ["Fe", "2c", 0.5, 0, 0.5], ["Fe", "4j", 0, 0.1666, 0.5]], "relaxed_in": "r²SCAN", "starting_structure": "a guess, made by putting other elements into a known structure and scaling its cell"}, "ground_state": {"method": "r²SCAN", "program": "dft", "energy_above_hull_meV_per_atom": 61, "magnetic_order": "ferrimagnetic"}, "notes_on_the_results": {"notes": ["The plasma frequency is 4.27 eV along a, 4.09 along c and 4.05 along b, with a root mean square of 4.14.", "The resistivity times λ is 10.5 × 10⁻¹⁶ Ω m² along a, 11.4 along c and 12.4 along b, with a harmonic mean of 11.4.", "The mean plasma frequency is 2.45 eV for the majority spin and 3.34 eV for the minority spin, which add in squares. In these sums the two spins have 0.49 and 0.24 states per eV and atom, with root-mean-square velocities of 2.49 and 4.87 × 10⁵ m/s. With one relaxation time, the current's spin polarisation is 30%, in favour of the minority spin."]}, "run_times": {"this_property": ["r²SCAN single point with band energies, 21 runs (12 atoms, 540 k-points, spin-polarised): from 20 s (bands at 450 k-points) to 71 s (bands at 320 k-points) on 16 vCPUs, summing to 16 min.", "BoltzTraP2, band interpolation and Boltzmann transport, 4 runs (12 atoms): from 8 s (20 bands, 99 irreducible k-points) to 19 s (20 bands, 1,530 irreducible k-points) on 4 vCPUs (AMD EPYC), summing to 46 s.", "BoltzTraP2, band interpolation and Boltzmann transport (12 atoms, 20 bands, 4,048 irreducible k-points): 61 s on 32 vCPUs (AMD EPYC).", "Together these used 5.0 vCPU-hours."]}}